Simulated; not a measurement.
{"formula": "Ba3OsO6", "space_group": "P-1", "property": "relaxed structure and formation energy", "method": {"name": "r²SCAN", "program": "dft", "known_error": "On oxides and halides in our tests, it missed measured formation enthalpies by 0.07 eV per atom and volumes by 1% on average. Its competing phases and elements may have used any of our builds. Put on one zero, their energies agreed within 0.13 meV per atom in nine of ten, but about one magnetic run in fifty ended in another state."}, "notes": ["A learned potential took the relaxation's first steps, and DFT finished it. No distortion of lower symmetry was looked for, except any that an order of spins or orbitals brings, so the crystal may be unstable against one.", "The values with spin–orbit coupling rest on a further run, with no atom moved and the spins started along c. All the others leave it out.", "The hull is built from a list of measured and predicted phases of these elements, in the same method. Most of those were relaxed by a learned potential and then loosely by DFT, which in a few left the potential's cell as it was.", "In our tests the cohesive energies of 22 transition metals missed by 0.4 eV per atom on average, and a compound carries its elements' errors in proportion.", "A label such as Ba1 counts that element's sites, in the structure's order.", "The formation energy is relative to bcc Ba, hcp Os and O₂ molecules.", "Without a U, r²SCAN can turn an insulating oxide or halide with moments into a metal.", "The magnetic orders were compared without spin–orbit coupling, which is strong on Os, and can change which is lowest.", "r²SCAN can give a metal moments that are too large, or that the real one lacks, and can choose the wrong order."], "values": {"formation_energy_eV_per_atom": -2.365, "energy_above_hull_meV_per_atom": 26, "cohesive_energy_eV_per_atom": 5.49, "band_gap_eV": 0.0, "states_at_fermi_level_per_eV_per_atom": null, "unenhanced_sommerfeld_coefficient_mJ_per_K2_per_mol_of_atoms": null, "density_g_per_cm3": 6.91, "volume_Å3_per_atom": 16.77, "magnetic_order": "antiferromagnetic", "kind_of_order_is_decided_in_this_method": true, "net_moment_μB_per_formula_unit": 0.0, "formation_energy_with_spin_orbit_eV_per_atom": -2.371, "band_gap_with_spin_orbit_eV": 0.0, "states_at_fermi_level_with_spin_orbit_per_eV_per_atom": null, "dimensions_of_bonding": 3, "is_polar": false, "nearest_neighbours_Å": {"Os–O": 1.91, "Ba–O": 2.55}, "neighbours": {"Ba1": "6 O (2 at 2.55, 2 at 2.57 and 2 at 2.60 Å) [BaO₆ octahedron, angles 83 to 97°]", "Ba2": "8 O at 2.69 to 3.28 Å [1 more O at 3.46 Å]", "Os": "6 O (4 at 1.91 and 2 at 1.98 Å) [OsO₆ octahedron]", "O1": "1 Os at 1.91 Å and 3 Ba (1 at 2.57, 1 at 2.70 and 1 at 2.73 Å)", "O2": "1 Os at 1.98 Å and 4 Ba at 2.55 to 3.17 Å", "O3": "1 Os at 1.91 Å and 4 Ba at 2.60 to 3.28 Å"}, "shortest_distances_of_other_pairs_Å": {"Ba–Os": 3.7, "Ba–Ba": 3.77}, "lowest_mixture_of_other_formulas": [{"formula": "Ba11Os4O24", "space_group": "I4_1/a", "share_of_atoms": 0.65, "formation_energy_eV_per_atom": -2.364, "structure_is_from": "the Materials Project"}, {"formula": "Ba5Os2O10", "space_group": "Cc", "share_of_atoms": 0.283, "formation_energy_eV_per_atom": -2.366, "structure_is_by_analogy": true}, {"formula": "BaO", "space_group": "Fm-3m", "share_of_atoms": 0.067, "formation_energy_eV_per_atom": -2.759, "structure_is_from": "the Materials Project"}], "energy_above_that_mixture_meV_per_atom": 26}, "structure": {"cell": {"a": 5.993, "b": 6.099, "c": 6.275, "alpha": 118.33, "beta": 90.52, "gamma": 119.06}, "sites": [["Ba", "1a", 0, 0, 0], ["Ba", "2i", 0.2459, 0.4902, 0.727], ["Os", "1f", 0.5, 0, 0.5], ["O", "2i", 0.2211, 0.0027, 0.3549], ["O", "2i", 0.2542, 0.5619, 0.3346], ["O", "2i", 0.3832, 0.0629, 0.7933]], "relaxed_in": "r²SCAN", "before_relaxation": {"source": "a calculated one, made by putting other elements into a structure from the Materials Project or the Crystallography Open Database and relaxing it with the learned potential PET-OMat", "space_group": "C2/m", "cell": {"a": 10.613, "b": 6.184, "c": 6.382, "beta": 123.48}, "sites": [["Ba", "2a", 0, 0, 0], ["Ba", "4i", 0.2415, 0, 0.7239], ["Os", "2d", 0, 0.5, 0.5], ["O", "4i", 0.2947, 0, 0.2043], ["O", "8j", 0.0551, 0.2771, 0.3461]]}}, "notes_on_the_results": {"notes": ["The crystal's relaxation began in space group C2/m with 10 atoms in the primitive cell, and didn't keep that symmetry.", "Through its 6 O, Ba1 shares edges with 8 Ba, and corners with 6 Os. Through its 8 O, Ba2 shares a face with 1 Os, edges with 9 Ba and 2 Os, and corners with 4 Ba and 1 Os. Through its 6 O, Os shares faces with 2 Ba, edges with 4 Ba, and corners with 8 Ba.", "Another structure of this formula, one from OQMD in space group I4/m, lies 4 meV per atom above the crystal, which counts as a tie, and has nearly the same volume.", "It has no gap, as the valence and conduction bands overlap, by at least 0.07 eV.", "With spin–orbit coupling any gap is at most 0.03 eV.", "No value is given for the states at the Fermi level or the Sommerfeld coefficient, since the states vary too steeply with energy there for an average to describe them."]}, "run_times": {"relaxation_and_ground_state": ["The learned potential PET-MAD, first guess at the structure, which DFT may not use (10 atoms): 15 s on 4 vCPUs (AMD EPYC).", "r²SCAN single point, 4 runs (spin-polarised): from 16 s (10 atoms, 60 k-points) to 83 s (40 atoms, 50 k-points, light settings) on 4 vCPUs (Intel Xeon), summing to 2.8 min.", "r²SCAN relaxation (10 atoms, 6×6×6 k-mesh, spin-polarised, 6 steps): 4 s on one H100 GPU.", "r²SCAN single point, 5 runs (10 atoms, light settings): from 11 s (5×5×5 k-mesh) to 30 s (128 k-points, spin-polarised) on 4 vCPUs (Intel Xeon), summing to 1.7 min.", "r²SCAN single point, 11 runs (spin-polarised): from 6 s (20 atoms, 64 k-points, light settings) to 1.7 min (20 atoms, 256 k-points) on 16 vCPUs, summing to 5.3 min.", "r²SCAN relaxation, 2 runs (20 atoms, spin-polarised): 27 s (120 k-points, 5 steps) and 2.0 min (108 k-points, 11 steps) on 16 vCPUs.", "r²SCAN single point with band energies, 2 runs (20 atoms, 256 k-points, spin-polarised): 99 s (bands at 29 k-points) and 3.2 min (bands at 354 k-points) on 16 vCPUs (Intel Xeon).", "r²SCAN single point with density of states (20 atoms, 60 k-points, 480-point k-mesh for the density of states, spin-polarised): 59 s on 16 vCPUs (Intel Xeon).", "r²SCAN+SOC single point with density of states (20 atoms, 60 k-points, 480-point k-mesh for the density of states): 18 min on 16 vCPUs (Intel Xeon).", "r²SCAN+SOC single point with band energies (20 atoms, 60 k-points, bands at 14 k-points): 85 s on 16 vCPUs (Intel Xeon).", "Together these used 9.2 vCPU-hours and 4 s of an H100."]}}